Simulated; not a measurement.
{"film": "amorphous SiO₂ of low density", "guest": "Pt", "charge": "0", "method": "Plane-wave PAW DFT in our DFT code, at Γ, in fixed periodic cells with one added atom of the guest. Many starts were proposed by a learned potential, and r²SCAN found every structure here, with a cutoff of 330 eV, coarse grids and a held total spin. Energies are single points at those structures, with a free spin and the program's search for lower electronic states, in r²SCAN, r²SCAN+rVV10 and PBEsol at 570 eV, and in HSE06 and DD-PBE0 at 510 eV. (The cutoffs are smooth, and the program's warnings quote their upper ends, 10% higher.) Another method may prefer another site, spin or path than r²SCAN's. DD-PBE0 is PBE0 with 1/ε∞ of exact exchange, here 0.51. A full shell with a wide gap was tested for a magnetic state only in r²SCAN. There is no spin–orbit coupling, and no thermal or zero-point term. A cell's highest filled and lowest empty Kohn–Sham levels are given where they lie at the guest, shifted for its images, which can put them outside the gap.", "cells": "The film is modelled by 5 periodic cells, with no surface, which were chosen from 12 for a low energy and a wide gap. Each was built from chosen groups, with no dangling bond, by Wooten, Winer and Weaire's bond switching on our own rough springs, at a chosen 1.8 g/cm³, so its chemistry is assumed, and a deposited film has more defects. The learned potential PET-MAD-S 1.6 then relaxed each, with or without a brief anneal, and kept whichever of 60 or more local disturbances lowered it, and r²SCAN+rVV10 relaxed it to zero stress. This record uses 2 of them.", "check_against_measurements": "This film and charge haven't been checked. In the method's main check, which it missed, singly charged ions' barriers in SiO₂ and As₂Se₃ were about a quarter too low. Six looser comparisons were from 56% too low to 31% too high, and four disputed or doubtful measurements were missed by factors of 2 to 9.", "known_errors": "Cells' barriers scatter by a median 21% of their mean. A missed chain leaves a barrier too high, and a missed site too low. Searched twice as hard from another seed, 11 barriers under 2.8 eV moved by a mean of 7% (37% at worst). Higher ones are usually too high: 11 moved by a mean of 12% (39% at worst), mostly downwards. The RPA, at r²SCAN's structures, differed from 113 full shells' barriers by a mean of 4%, and VASP's r²SCAN from 14 barriers by 1%. In cells four times as large, 9 barriers at charge +1 moved by a mean of 1.4%, and 3 other saddles weren't found again. Real films have rarer and deeper traps, and other defects, than a few small cells do.", "film_alone": {"atoms_in_a_cell": {"Si": 36, "O": 72}, "density_g_per_cm3": 1.97, "r²SCAN_permittivity_at_Γ_as_a_median_of_three_cells": {"static": 3.31, "optical": 1.98}, "gap_at_Γ_eV": {"r²SCAN": 6.48, "r²SCAN+rVV10": 6.36, "PBEsol": 5.73, "HSE06": 7.53, "DD-PBE0": 10.99}}, "definitions": "A cell's barrier is the highest top on the lowest chain of hops found that takes the guest from its lowest site to a site at least 10 Å away, and counts from the lowest site. The search, in r²SCAN, pulled the guest from the low sites in many directions, ran elastic bands between some of them, converged the saddles that mattered, and relaxed to both sides of each. The other methods were run only at the first site and r²SCAN's one or two highest tops, so they can miss their own highest. It's that atom's own barrier, with no field and no other defect. The charge is the whole cell's, and the barrier has no correction for its images. The film's strain energy is that of its atoms as they stand, with the guest taken away, over the untouched film. Its lasting change compares the last site with the first, each emptied and relaxed. Two of the film's atoms count as bonded up to 0.33 Å over their covalent radii's sum, unless both are Si, Ge, B or P and they share two or more N, O or C neighbours. A bond is listed as broken or made only if their distance also changes by over 0.5 Å, and a metal's contacts with metals, Si or Ge aren't listed.", "this_charge's_mean_energy_over_the_stablest_at_mid-gap_eV": {"r²SCAN": 0.0, "HSE06": 0.0}, "mean_barrier_eV": {"r²SCAN": 1.79, "r²SCAN+rVV10": 1.81, "PBEsol": 1.88, "HSE06": 1.68, "DD-PBE0": 1.5}, "methods_spread_percent_of_r²SCAN's": 21, "methods_agree_on_the_cells'_order": true, "rates": {"about": "log₁₀ of the rate a second of such a move, from each method's mean barrier, with an assumed prefactor of 10¹³ a second, no field, and the film and the charge unchanged. An error of 0.2 eV is 1.5 powers of ten at 400 °C.", "100 °C": {"r²SCAN": -11.2, "r²SCAN+rVV10": -11.4, "PBEsol": -12.4, "HSE06": -9.7, "DD-PBE0": -7.3, "r²SCAN's_slowest_and_fastest_cells": [-13.8, -8.4]}, "400 °C": {"r²SCAN": -0.4, "r²SCAN+rVV10": -0.6, "PBEsol": -1.1, "HSE06": 0.4, "DD-PBE0": 1.8, "r²SCAN's_slowest_and_fastest_cells": [-1.9, 1.1]}}, "by_cell": {"cell 1": {"search": "8 paths that a learned potential proposed, 346 pulls (6 of them drawing together atoms of the film that had lost a bond) and 20 bands met 154 sites and 46 converged saddles, in 10,225 force calls, of which the last 3,756 gained little or nothing.", "barrier_eV": {"r²SCAN": 1.59, "r²SCAN+rVV10": 1.63, "PBEsol": 1.8, "HSE06": 1.49, "DD-PBE0": 1.3}, "r²SCAN": {"lowest_site": {"film's_bonds_changed": {"broken": {"Si–O": 1}}, "neighbours_Å": "O 1.91, O 2.14, Si 2.23", "guest's_Bader_charge_e": -0.21, "cell's_moment_μB": 0, "highest_filled_level": {"over_the_film's_valence_edge_eV": 2.23, "share_on_the_guest": 0.6}, "lowest_empty_level": {"over_the_film's_valence_edge_eV": 5.82, "share_on_the_guest": 0.42}, "film's_strain_energy_eV": 5.55, "atoms_within_3.6_Å_of_the_guest_xyz": "O -1.77 0.57 -0.40; O 1.89 -0.96 0.29; Si 0.92 2.02 0.29; O -1.79 -1.81 0.84; Si 2.81 0.18 -0.51; Si 1.81 -1.46 1.88; O 2.53 1.62 0.23; Si -2.31 1.98 -0.89; O 0.50 -2.39 2.05; O 2.47 0.25 -2.08; O 0.62 3.05 -0.95; O 0.54 2.78 1.67; O 1.81 -0.15 2.77; Si -0.90 -2.99 1.52"}, "highest_top": {"distance_from_the_lowest_site_Å": 3.4, "film's_bonds_changed_since_then": {"made": {"Si–O": 1}}, "neighbours_Å": "O 2.03", "guest's_Bader_charge_e": -0.07, "cell's_moment_μB": 0, "highest_filled_level": {"over_the_film's_valence_edge_eV": 2.8, "share_on_the_guest": 0.9}, "lowest_empty_level": {"over_the_film's_valence_edge_eV": 4.42, "share_on_the_guest": 0.69}, "film's_strain_energy_eV": 1.0, "atoms_within_3.6_Å_of_the_guest_xyz": "O 1.36 -1.15 -0.97; Si -0.10 -1.89 -1.53; O -1.08 -1.09 -2.58; O -0.95 -2.90 -0.56; O 1.52 2.60 0.86; O 2.99 0.85 -0.44; Si 2.85 -0.48 -1.29; O -2.93 0.61 -1.60; O -0.85 3.38 -0.24"}, "hops": [{"top_eV": 1.59, "neighbours_at_the_top_Å": "O 2.03", "next_site_eV": 0.59, "neighbours_there_Å": "O 2.08, O 2.09, Si 3.04", "guest_moves_Å": 5.9, "film's_largest_move_Å": 1.5, "lesser_sites_passed": 6}, {"top_eV": 1.44, "neighbours_at_the_top_Å": "O 2.02, Si 2.34, O 2.42", "next_site_eV": 0.71, "neighbours_there_Å": "O 2.00, O 2.08, Si 2.22", "guest_moves_Å": 1.6, "film's_largest_move_Å": 0.5}, {"top_eV": 1.51, "neighbours_at_the_top_Å": "O 2.04", "next_site_eV": 0.72, "neighbours_there_Å": "O 2.10, O 2.12, Si 2.58", "guest_moves_Å": 3.7, "film's_largest_move_Å": 0.9, "lesser_sites_passed": 4}, {"top_eV": 1.42, "neighbours_at_the_top_Å": "O 2.02, O 2.36, O 2.48", "next_site_eV": 0.65, "neighbours_there_Å": "O 2.01, O 2.03", "guest_moves_Å": 2.1, "film's_largest_move_Å": 0.7, "lesser_sites_passed": 1}, {"top_eV": 1.57, "neighbours_at_the_top_Å": "O 2.09, O 2.38, Si 2.43", "next_site_eV": 0.06, "neighbours_there_Å": "O 1.95, O 2.17, Si 2.21", "guest_moves_Å": 2.5, "film's_largest_move_Å": 1.1}, {"top_eV": 1.46, "neighbours_at_the_top_Å": "O 1.88, Si 2.22", "next_site_eV": 0.49, "neighbours_there_Å": "O 1.93, O 2.23, Si 2.23", "guest_moves_Å": 2.7, "film's_largest_move_Å": 1.2}], "film's_bonds_changed_at_the_end": {"broken": {"Si–O": 1}, "made": {"Si–O": 1}}, "lasting_change_in_the_film_eV": 0.0}}, "cell 2": {"search": "229 pulls and 10 bands met 137 sites and 28 converged saddles, in 8,205 force calls, of which the last 3,984 gained little or nothing.", "barrier_eV": {"r²SCAN": 1.99, "r²SCAN+rVV10": 1.99, "PBEsol": 1.96, "HSE06": 1.87, "DD-PBE0": 1.7}, "r²SCAN": {"lowest_site": {"film's_bonds_changed": {"broken": {"Si–O": 1}}, "neighbours_Å": "O 1.94, O 2.17, Si 2.21", "guest's_Bader_charge_e": -0.2, "cell's_moment_μB": 0, "highest_filled_level": {"over_the_film's_valence_edge_eV": 2.44, "share_on_the_guest": 0.66}, "lowest_empty_level": {"over_the_film's_valence_edge_eV": 5.87, "share_on_the_guest": 0.42}, "film's_strain_energy_eV": 4.72, "atoms_within_3.6_Å_of_the_guest_xyz": "O -0.65 -1.18 -1.40; O 0.69 1.39 1.52; Si 2.10 -0.69 -0.12; O 2.78 -0.24 1.29; O 2.85 0.08 -1.32; O 0.47 -2.77 1.48; Si 2.35 1.22 1.79; O -0.25 3.20 -0.10; O 0.33 1.97 -2.52; Si -0.01 2.90 1.47; Si -0.03 -1.73 -2.76; O 2.33 -2.29 -0.24; O -2.72 1.71 0.67; Si -0.69 2.87 -1.65; O -2.12 2.12 -1.79"}, "highest_top": {"distance_from_the_lowest_site_Å": 6.2, "film's_bonds_changed_since_then": {"made": {"Si–O": 1}}, "neighbours_Å": "O 2.11, Si 2.34, O 2.45, O 2.61", "guest's_Bader_charge_e": -0.07, "cell's_moment_μB": 0, "highest_filled_level": {"over_the_film's_valence_edge_eV": 3.18, "share_on_the_guest": 0.83}, "lowest_empty_level": {"over_the_film's_valence_edge_eV": 5.18, "share_on_the_guest": 0.47}, "film's_strain_energy_eV": 1.1, "atoms_within_3.6_Å_of_the_guest_xyz": "O -0.22 1.53 -1.44; Si -0.17 0.57 2.26; O -1.36 -0.62 1.94; O 1.30 -0.16 2.25; O -1.66 -1.71 -1.21; O -0.34 2.20 1.92; Si -1.86 1.91 -1.38; O 0.56 -2.95 -0.51; O 1.74 -0.02 -2.58; Si 0.86 1.33 -2.68; O -2.26 2.36 0.12; O -2.69 0.63 -1.92; Si -0.99 -3.15 -0.92"}, "hops": [{"top_eV": 1.77, "neighbours_at_the_top_Å": "O 1.95, O 2.58", "next_site_eV": 0.67, "neighbours_there_Å": "O 2.00, O 2.18, Si 2.39", "guest_moves_Å": 1.9, "film's_largest_move_Å": 1.2, "lesser_sites_passed": 1}, {"top_eV": 1.53, "neighbours_at_the_top_Å": "O 2.00, Si 2.34, O 2.58, O 2.61", "next_site_eV": 0.66, "neighbours_there_Å": "O 2.00, O 2.14, Si 2.36", "guest_moves_Å": 1.6, "film's_largest_move_Å": 0.2, "lesser_sites_passed": 2}, {"top_eV": 1.91, "neighbours_at_the_top_Å": "O 1.99", "next_site_eV": 0.84, "neighbours_there_Å": "O 2.00, O 2.14, Si 2.35", "guest_moves_Å": 3.0, "film's_largest_move_Å": 0.7, "lesser_sites_passed": 2}, {"top_eV": 1.51, "neighbours_at_the_top_Å": "O 1.96, O 2.02, Si 2.32, Si 2.34", "next_site_eV": 0.42, "neighbours_there_Å": "O 1.94, Si 2.23, O 2.30, O 2.35", "guest_moves_Å": 2.9, "film's_largest_move_Å": 0.9, "lesser_sites_passed": 3}, {"top_eV": 1.99, "neighbours_at_the_top_Å": "O 2.11, Si 2.34, O 2.45, O 2.61", "next_site_eV": 0.95, "neighbours_there_Å": "O 2.04, O 2.07", "guest_moves_Å": 2.1, "film's_largest_move_Å": 1.0, "lesser_sites_passed": 3}, {"top_eV": 1.8, "top_is": "the highest point of a pull or a band, as no saddle converged", "neighbours_at_the_top_Å": "O 2.14, O 2.16", "next_site_eV": 0.73, "neighbours_there_Å": "O 2.02, O 2.10, Si 2.21", "guest_moves_Å": 4.1, "film's_largest_move_Å": 0.8, "lesser_sites_passed": 3}], "film's_bonds_changed_at_the_end": {"made": {"Si–O": 1}}, "lasting_change_in_the_film_eV": 0.0}}}, "run_times": ["further relaxations at one charge, in r²SCAN at the searches' cutoff, in our DFT code, 2 runs (109 atoms): 71 to 80 s each on one H100.", "a stretch of the search for hops, in r²SCAN at the searches' cutoff, in our DFT code, 3 runs (109 atoms): 514 to 883 s each on one H100.", "searches for saddles and their ends with a learned potential, and not DFT, 2 runs (109 atoms): 334 to 372 s each on one shared H100.", "saddles from proposed paths, in r²SCAN at the searches' cutoff, in our DFT code (109 atoms): 129 s on one H100.", "single points in r²SCAN, with the search for lower states, in our DFT code, 6 runs (108 to 109 atoms): 258 to 947 s each on 8 vCPUs (AMD EPYC 9755).", "single points in r²SCAN, then r²SCAN+rVV10, then PBEsol, with the search for lower states, in our DFT code, 6 runs (109 atoms): 186 to 413 s each on 8 vCPUs (AMD EPYC 9755).", "single points in HSE06, then DD-PBE0, with the search for lower states, in our DFT code, 6 runs (109 atoms): 34 to 48 s each on one H100.", "relaxations of the film with the guest taken out, in r²SCAN at the searches' cutoff, in our DFT code, 2 runs (108 atoms): 250 to 258 s each on 4 vCPUs (AMD EPYC 9755)."]}